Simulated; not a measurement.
{"formula": "Rb4Np3SbTe8", "space_group": "R-3m", "property": "Mössbauer parameters", "of": {"nucleus": "121Sb"}, "method": {"name": "r²SCAN+rVV10", "program": "dft", "known_error": "In our tests its isomer shifts missed 16 measured ones by 0.5 mm/s on average, and its quadrupole couplings missed 83 measured ones of various elements, three of them Sb's, by 10% in the median."}, "notes": ["The parameters are for atoms at rest. Velocities are for the γ ray of 37.13 keV. The coupling is eQVzz, for the ground level's tabulated quadrupole moment Q of −543 mb (Stone, IAEA, INDC(NDS)-0833, 2021).", "The hyperfine field rests on the calculated magnetic order, leaves out its orbital and dipolar parts, and isn't given as a value. At Sb in Pd₂MnSb it was 15% too large (Phys. Rev. C 13, OSTI 7362589).", "The isomer shift is against InSb, from the density at the nucleus by a straight line that is fitted to the measured shifts of 16 sites. In our tests that line put InSb itself at +0.47 mm/s, and not at zero. How well it ranks similar crystals hasn't been tested.", "Spin–orbit coupling is left out, which can move the gradients at and beside Np, Sb and Te. In our tests it moved some heavy elements' by next to nothing, and Bi's in Bi₂Se₃ by over half.", "The gradients are those of the magnetic state, whose order, uneven filling of the orbitals or slight distortion can give a site a gradient or an asymmetry that the structure's symmetry forbids.", "The remaining notes are on the crystal's structure and ground state.", "A partly filled 5f shell has several states in r²SCAN, and a calculation can end in one that is up to 0.1 eV per atom above the lowest, with another gap and another ranking of the magnetic orders.", "The ground state's moments on neptunium are the spins alone, without the orbital moments that spin–orbit coupling brings. The real moments on neptunium, and their order, may be quite different, or they may vanish.", "With moments on an open 5f shell, the gap in r²SCAN+rVV10 was typically one to two thirds of HSE06's in our tests, both without spin–orbit coupling, which may narrow them.", "With spin–orbit coupling a gap in r²SCAN+rVV10 is usually too narrow, so it needn't be nearer the real one than the gap without.", "r²SCAN+rVV10 can choose the wrong magnetic order, or give one to a crystal that really has none."], "caution": "The crystal's structure or ground state is in some doubt; see the notes after the results.", "structure": {"cell": {"a": 9.183, "c": 25.242}, "sites": [["Rb", "3a", 0, 0, 0], ["Rb", "9e", 0.5, 0, 0], ["Np", "9d", 0.5, 0, 0.5], ["Sb", "3b", 0, 0, 0.5], ["Te", "6c", 0, 0, 0.2355], ["Te", "18h", 0.1641, 0.8359, 0.5679]], "relaxed_in": "r²SCAN+rVV10", "starting_structure": "a calculated one from the Alexandria database"}, "values": {"sites": {"Sb": {"isomer_shift_mm_per_s": -7.09, "quadrupole_coupling_mm_per_s": 2.2, "Vzz_1e21_V_per_m2": -5.02, "asymmetry": 0.03, "Vzz_axis": "along c", "contact_hyperfine_field_T": null}}}, "ground_state": {"method": "r²SCAN+rVV10", "program": "dft", "energy_above_hull_meV_per_atom": 6, "magnetic_order": "ferrimagnetic", "kind_of_order_is_decided_in_this_method": false}, "notes_on_the_results": {"notes": ["At Sb the calculation gives a contact hyperfine field of −4.5 T, counted as positive along the crystal's net spin moment.", "By Löwdin's projections, Sb's valence shell holds 1.96 s and 2.55 p electrons, of which the p orbital along the axis of Vzz holds 0.89 electrons, and the two across it 0.83 each on average. These counts move charge from anions to cations, so they compare only between sites with like neighbours, and to about 0.03 electron. In our tests an imbalance of under 0.2 electron followed the gradient poorly. In a few test crystals an s electron was worth about −19 mm/s of shift, and a p electron +1.", "The remaining notes are on the crystal's structure and ground state.", "The magnetic order is undecided, since the states that were compared may fill their orbitals differently.", "An earlier run with moments ended about 37 meV per atom below the ground state that is given, in a state of the electrons that the final runs didn't find again. So the crystal's energy is probably too high by about that, and the differences between its magnetic orders are in doubt."]}, "run_times": {"this_property": ["r²SCAN+rVV10 single point with electric field gradients, with its SCF unconverged (16 atoms, 4×4×4 k-mesh, spin-polarised): 3.0 min on 16 vCPUs (AMD EPYC).", "r²SCAN+rVV10 single point with electric field gradients (16 atoms, 4×4×4 k-mesh, spin-polarised): 2.2 min on 16 vCPUs (AMD EPYC).", "r²SCAN+rVV10 single point (16 atoms, 4×4×4 k-mesh, spin-polarised): 10 min on 16 vCPUs (Intel Xeon).", "Together these used 4.1 vCPU-hours."]}}